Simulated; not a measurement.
{"formula": "Pd4TlSb2As", "space_group": "Imm2", "property": "orbital make-up of the electronic states", "method": {"name": "r²SCAN, with Löwdin's projections of the states", "program": "our DFT code", "known_error": "In our tests on 61 crystals, our DFT code and VASP agreed within 0.05 eV on a centre and 1 point on a share nine times in ten, but another choice of orbitals often changes a share by 10 to 60% of itself, and typically moves a centre by 0.1 eV, or by 0.3 for an early metal's d and 0.7 for a metal's p."}, "notes": ["Our DFT code projects the states on free atoms' orbitals, made orthogonal by Löwdin's method, and our own script averages over energy, so counts and shares are approximate.", "A shell's centre is the mean energy of the middle 80% of its filled states, over all its element's atoms, and its marks are the means around their 10% and 90% points. Its count includes its share of the bonds, so a formally empty shell has one too.", "Energies are from the Fermi level, and states are counted down to −12 eV, or −17 for Tl 6s, Tl 6p, Sb 5s, Sb 5p, As 4s and As 4p. A shell may have gaps between its marks, so its centre is a mean and needn't be a level. Weight in a distant band can pull a mark far out, and the centre too.", "Densities of states are of both spins, and are converged to about 5%, except beside narrow peaks and in dips. Those at the Fermi level are averaged over about 0.1 eV, so beside a steep edge they take in its tail.", "The rest of the states lies in shells that aren't named, such as most elements' outer s, or in no orbital, as between the atoms. Most metals' empty p shells aren't projected on, so their neighbours' counts and shares take in part of that weight.", "These states are calculated without spin–orbit coupling, which would split Sb 5p and Tl 6p."], "caution": "The crystal's structure or ground state is in some doubt; see the notes after the results.", "structure": {"cell": {"a": 4.01, "b": 11.738, "c": 6.75}, "sites": [["Pd", "4d", 0, 0.1196, 0], ["Pd", "4d", 0, 0.3617, 0.0921], ["Tl", "2a", 0, 0, 0.4], ["Sb", "4d", 0, 0.2798, 0.7121], ["As", "2b", 0, 0.5, 0.3738]], "relaxed_in": "r²SCAN", "starting_structure": "a calculated one, made by putting other elements into a structure from the Materials Project or the Crystallography Open Database and relaxing it with the learned potential PET-OMat"}, "values": {"filled_shells": {"Pd 4d": {"electrons_per_atom": 9.3, "centre_eV": -3.48, "lower_mark_eV": -5.2, "upper_mark_eV": -1.9}, "Tl 6s": {"electrons_per_atom": 1.6, "centre_eV": -6.14, "lower_mark_eV": -7.7, "upper_mark_eV": -1.2}, "Tl 6p": {"electrons_per_atom": 1.7, "centre_eV": null, "lower_mark_eV": null, "upper_mark_eV": -0.7}, "Sb 5s": {"electrons_per_atom": 1.6, "centre_eV": -9.75, "lower_mark_eV": -11.1, "upper_mark_eV": -3.1}, "Sb 5p": {"electrons_per_atom": 3.2, "centre_eV": -3.73, "lower_mark_eV": -6.2, "upper_mark_eV": -0.6}, "As 4s": {"electrons_per_atom": 1.7, "centre_eV": -11.59, "lower_mark_eV": -12.5, "upper_mark_eV": -5.1}, "As 4p": {"electrons_per_atom": 3.5, "centre_eV": -3.92, "lower_mark_eV": -6.0, "upper_mark_eV": -0.8}}, "states_at_the_fermi_level_per_eV_per_atom": 0.39, "mean_states_per_eV_per_atom_in_ranges_from_the_fermi_level": {"−1.5 to 0 eV": 0.48, "−0.3 to 0 eV": 0.39, "0 to 0.3 eV": 0.38, "0 to 1.5 eV": 0.4}, "shares_at_the_fermi_level_percent": {"Pd 4d": 31, "Sb 5p": 31, "As 4p": 13, "Tl 6p": 6, "Tl 6s": 5, "Sb 5s": 5, "As 4s": 2, "the rest": 6}, "states_at_the_fermi_level_per_eV_per_atom_of_its_element": {"Pd 4d": 0.24, "Tl 6s": 0.16, "Tl 6p": 0.2, "Sb 5s": 0.079, "Sb 5p": 0.47, "As 4s": 0.068, "As 4p": 0.4}}, "ground_state": {"method": "r²SCAN", "program": "our DFT code", "energy_above_hull_meV_per_atom": 12, "magnetic_order": "none"}, "notes_on_the_results": {"notes": ["Part of Tl 6p lies far down, among the s bands, which pull its lower mark down to −9.1 eV, and can pull its centre too, which comes out at −3.35 eV, so neither is given as a value.", "Within 1.5 eV of the Fermi level the density of states, per eV and atom and averaged over about 0.1 eV, is highest (0.56) at −0.60 eV. Within 1.5 eV of the Fermi level it is lowest (0.32) at the upper end of that range.", "The remaining notes are on the crystal's structure and ground state.", "The crystal's relaxation moved far from the starting structure."]}, "run_times": {"this_property": ["Our DFT code, r²SCAN single point with density of states (8 atoms, 9×9×9 k-mesh, 17×17×17 k-mesh for the density of states): 2.7 min on 16 vCPUs (Intel Xeon)."]}}